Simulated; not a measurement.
{"subject": "Diffusion of one Mo adatom on one layer of pseudomorphic Au on Ru(0001)", "series": ["Adatoms on one layer of pseudomorphic Au on Ru(0001), in which the adatom changes", "Mo adatoms on Ru(0001), with a pseudomorphic cap beneath them, in which the cap changes"], "substrate": "The cell has Au₁₆Ru₄₈ and one adatom, in 10.79 × 10.79 Å at 60°, and is 21.9 Å high. It was cut from the hcp crystal (a = 2.697 Å in r²SCAN+rVV10, and r²SCAN+rVV10's c/a of 1.577), with close-packed rows along x, and its lowest 32 atoms are held. The added element's arrangement is a chosen model, begun on the sites that continue the metal's own stacking, and wasn't compared with others, such as mixed, clustered or misfitted ones. The clean slab was relaxed in each semilocal method, also from one random shake, which found nothing lower by over 0.02 eV. No other reconstruction was tried, whatever the real face does.", "method": {"r²SCAN+rVV10": "Plane-wave PAW in the DFT code, with a cutoff of 450 eV (the middle of a smooth one), 3 × 3 k-points centred on Γ, Gaussian smearing of 0.15 eV extrapolated to zero, and a dipole correction. Spin is collinear, with a free moment. Each site and saddle is converged to 0.03 eV/Å on DFT's own forces, and each saddle's DFT curvature along its path is negative or nearly zero, unless a doubt says otherwise. Forces had an SCF tolerance of 1e-6 eV an atom, which is looser than the default. Each energy had the default, and the program's search for lower electronic states.", "PBEsol": "Converged in the same way at its own lattice constant (-0.2%), with a cutoff of 420 eV. r²SCAN+rVV10's points didn't give its barriers, so it had a search of its own, from those paths.", "RPBE": "Converged in the same way at its own lattice constant (+1.4%), with a cutoff of 420 eV. r²SCAN+rVV10's points didn't give its barriers, so it had a search of its own, from those paths.", "search": "The learned potential PET-MAD-S v1.6.0 and then PET-OMat-S v1.0.0, corrected to this case's 32 r²SCAN+rVV10 points, proposed the structures. From 6 unlike places it found 2 sites and traced 1 path between sites, and 6 exchanges with one surface atom, of which DFT followed the lowest if it came within about 0.6 eV of the hops. Every energy here is DFT's, but which sites a saddle joins, and the stability of each point in other directions, rest on that corrected potential. An exchange that DFT didn't follow can still end far below the adatom's lowest site.", "left_out": "The energies have no zero-point or thermal part, and no spin–orbit coupling. The cell is neutral, and the surface has no defects but those named."}, "known_errors": ["No measurement on a strained, capped, alloyed or partly covered metal was compared. Against 87 measured barriers on flat faces, mostly of metals, r²SCAN+rVV10's median error is 26% (0.08 eV), more often too high than too low, which misses our mark of 20%. Between cases that share an adatom or a substrate and differ by over 0.1 eV, it has the right order in 169 of 186 pairs, with a mean error of 47% of the mean difference. The measurements have errors too, and those of different laboratories sometimes differ severalfold. On the 67 that all three have, the median errors are 25% in r²SCAN+rVV10, 26% in PBEsol and 19% in RPBE.", "Against 26 measured adsorption energies of metal atoms, nearly all on metals, r²SCAN+rVV10's median error is 26% (0.53 eV; always guessing the measured median gives 15%), and it binds too strongly in 21. That misses our mark of 10%.", "A harder search from other starts, begun on another potential, was made for 24 random cases of this sort. It changed none of 31 barriers by over 0.03 eV, and 2 more had a value in only one of the searches. Rearranged structures are only met by chance, and it met one over 0.1 eV below the usual search's lowest in 1 of those cases. In one its lowest site was 1.6 eV (20%) higher.", "In 15 random cases on flat metals, two more layers with a finer k-mesh and more vacuum changed barriers by a mean of 0.01 eV (2% of their mean size) and at most 0.03 eV, and adsorption energies by a mean of 0.04 eV (1% or less of their mean size) and at most 0.14 eV. In 1 case the larger cell gave no barrier. In one more the two cells' lowest sites were unlike structures, 2.8 eV apart.", "In 11 random cases on flat metals, a wider cell changed barriers by a mean of 0.01 eV (3% of their mean size) and at most 0.07 eV, and adsorption energies by a mean of 0.04 eV (1% of their mean size) and at most 0.11 eV. In one more the two cells' lowest sites were unlike structures, 1.1 eV apart."], "meanings": "An adsorption energy is from the clean slab and the free atom, and is negative where the atom binds. A barrier for hopping is the highest saddle on the lowest route that was found from the adatom's lowest site to a copy of it, less that site's energy. A structure counts as rearranged, and not as a site, if an atom of the slab has left its place, or if the adatom lies over 2 Å below where it would touch the slab from above (by covalent radii). In an exchange the adatom takes a surface atom's place, and that atom becomes the adatom. Its barrier also counts from the lowest site.", "energies_eV": {"barrier for hopping, in the easiest direction": {"r²SCAN+rVV10": 0.034, "PBEsol": 0.039, "RPBE": 0.116}, "barrier for exchange with a surface atom": {"RPBE": 0.378}, "adsorption energy": {"r²SCAN+rVV10": -2.236, "PBEsol": -2.49, "RPBE": -1.778}}, "agreement_between_methods": ["The barrier for hopping spans 0.082 eV among these 3 methods, or 130% of their mean size.", "The adsorption energy spans 0.712 eV among these 3 methods, or 33% of their mean size.", "They agree on the sign of each energy that more than one of them gives."], "rates_per_second": {"about": "At 25, 100, 250 and 400 °C, for crossing one copy of that saddle from the site that its barrier counts from, by transition-state theory with no tunnelling or recrossing. Every method takes r²SCAN+rVV10's prefactors, which treat the adatom alone, on a held slab, as a quantum harmonic oscillator. The prefactors haven't been checked against measurements, and an error of 0.1 eV in a barrier changes a rate 49-fold at 25 °C and 5.6-fold at 400 °C.", "hopping, in the easiest direction": {"prefactor": "1.2e12, 1.2e12, 1.2e12, 1.2e12 (from vibrations of 1.6, 1.6 and 4.1 THz at the site, and 2.1 and 4.1 THz across the saddle)", "note": "The barrier is under 3 kT from 25 °C in r²SCAN+rVV10 and PBEsol, and from 250 °C in RPBE. The motion is then no longer by separate hops, and the rate is only a scale.", "r²SCAN+rVV10": "3.3e11, 4.3e11, 5.9e11, 6.9e11", "PBEsol": "2.7e11, 3.7e11, 5.3e11, 6.4e11", "RPBE": "1.4e10, 3.4e10, 9.5e10, 1.7e11", "fastest_over_slowest": "24, 13, 6.2, 4.1"}, "exchange with a surface atom": {"prefactor": "1.2e12, 1.2e12, 1.2e12, 1.2e12 (assumed to be that for hopping in the easiest direction, so these rates may be tenfold off or more)", "RPBE": "5.1e5, 9.8e6, 2.8e8, 1.8e9"}}, "routes_in_r²SCAN+rVV10": {"barrier for hopping, in the easiest direction": "Routes of this height span the whole plane. On the corrected potential one of them has 2 moves, of 1.6 and 1.6 Å, and advances by (1.4, -2.3) Å."}, "sites_and_saddles_in_r²SCAN+rVV10": {"lowest site": {"place": "an fcc hollow (above no atom of the second layer)", "nearest_neighbours_A": "3 Au at 2.80", "height_over_the_clean_slab's_outermost_atom_A": 2.3, "most_displaced_atom_of_the_slab": "Au, by 0.04 Å", "adatom's_Bader_charge_e": 0.6, "adatom's_Hirshfeld_moment_muB": 4.48, "cell's_moment_muB": 4.96, "change_in_the_work_function_eV": -0.88, "atoms_around_the_adatom_A": "Mo 0.00 0.00 0.00; Au -1.36 0.78 -2.32; Au 1.37 0.78 -2.31; Au 0.01 -1.59 -2.31; Au 0.01 3.11 -2.26; Au -2.69 -1.57 -2.26; Au 2.71 -1.57 -2.26"}, "saddle of the hop": {"energy_over_the_lowest_site_eV": 0.034, "place": "a bridge", "nearest_neighbours_A": "2 Au at 2.75, 1 Au at 3.08, 1 Au at 3.18", "height_over_the_clean_slab's_outermost_atom_A": 2.29, "most_displaced_atom_of_the_slab": "Au, by 0.20 Å", "adatom's_Bader_charge_e": 0.61, "adatom's_Hirshfeld_moment_muB": 4.46, "cell's_moment_muB": 4.93, "change_in_the_work_function_eV": -0.86, "adatom's_rough_share_of_the_motion_along_the_path": 0.92, "atoms_around_the_adatom_A": "Mo 0.00 0.00 0.00; Au 1.38 -0.05 -2.38; Au -1.38 -0.05 -2.38; Au 0.00 2.27 -2.09; Au 0.00 -2.37 -2.11; Au 2.70 2.29 -2.28; Au -2.70 2.29 -2.28"}, "other site 1": {"energy_over_the_lowest_site_eV": 0.014, "place": "an hcp hollow (above an atom of the second layer)", "nearest_neighbours_A": "2 Au at 2.80, 1 Au at 2.81", "height_over_the_clean_slab's_outermost_atom_A": 2.31, "most_displaced_atom_of_the_slab": "Au, by 0.03 Å", "adatom's_Bader_charge_e": 0.6, "adatom's_Hirshfeld_moment_muB": 4.49, "cell's_moment_muB": 4.96, "change_in_the_work_function_eV": -0.89, "atoms_around_the_adatom_A": "Mo 0.00 0.00 0.00; Au -1.35 -0.80 -2.33; Au 0.02 1.57 -2.32; Au 1.38 -0.80 -2.32; Au -2.68 1.55 -2.28; Au 0.02 -3.13 -2.28; Au 2.72 1.55 -2.28"}}, "in_the_other_searches": {"PBEsol": {"lowest site": {"place": "an fcc hollow (above no atom of the second layer)", "nearest_neighbours_A": "3 Au at 2.73", "size_of_the_adatom's_moment_muB": 4.12}, "saddle of the easiest hop": {"place": "0.2 Å from a bridge", "nearest_neighbours_A": "2 Au at 2.68, 1 Au at 2.90", "size_of_the_adatom's_moment_muB": 4.09}}, "RPBE": {"lowest site": {"nearest_neighbours_A": "4 Au at 2.82", "size_of_the_adatom's_moment_muB": 4.03}, "saddle of the easiest hop": {"place": "an hcp hollow (above an atom of the second layer)", "nearest_neighbours_A": "1 Au at 2.81, 1 Au at 2.82, 1 Au at 2.87", "size_of_the_adatom's_moment_muB": 4.39}}}, "clean_surface": {"work_function_eV": {"r²SCAN+rVV10": 5.12, "PBEsol": 5.16, "RPBE": 4.87}, "top_layer's_d_band_centre_from_the_Fermi_level_eV": {"r²SCAN+rVV10": {"Au": -4.28}}}, "free_atom": {"moment_muB": {"r²SCAN+rVV10": 6.0, "PBEsol": 6.0, "RPBE": 6.0}}, "run_times": ["r²SCAN+rVV10 relaxation of a bulk metal in the DFT code (2 atoms): 12 s on 8 vCPUs (AMD EPYC).", "r²SCAN+rVV10 relaxation of a clean slab (64 atoms): 328 s on 16 vCPUs (AMD EPYC).", "search for sites and paths on the learned potential PET-MAD-S v1.6.0 (65 atoms): 3,469 s on 8 vCPUs (AMD EPYC).", "r²SCAN+rVV10 single points that steer the search in the DFT code, 14 runs (65 atoms): 135 to 750 s each on 16 vCPUs (AMD EPYC, Intel Xeon).", "search for sites and paths on the learned potential PET-OMat-S v1.0.0, corrected to the DFT points so far (65 atoms): 265 s on 16 vCPUs (Intel Xeon).", "search for sites and paths on the learned potential PET-OMat-S v1.0.0, corrected to the DFT points so far, 12 runs (65 atoms): 75 to 570 s each on 8 vCPUs (AMD EPYC, Intel Xeon).", "r²SCAN+rVV10 points that settle a minimum, and its search for lower states, in the DFT code, 2 runs (65 atoms): 792 to 954 s each on 16 vCPUs (Intel Xeon).", "r²SCAN+rVV10 points that settle a saddle, and its search for lower states, in the DFT code (65 atoms): 708 s on 16 vCPUs (AMD EPYC).", "r²SCAN+rVV10 single point of a clean slab, with the search for lower states, in the DFT code (64 atoms): 327 s on 16 vCPUs (AMD EPYC).", "r²SCAN+rVV10 states of a free atom in the DFT code (1 atoms): 25 s on 8 vCPUs (AMD EPYC).", "r²SCAN+rVV10 single points for the adatom's vibrations in the DFT code, 2 runs (65 atoms): 882 to 2,307 s each on 16 vCPUs (Intel Xeon).", "PBEsol relaxation of a bulk metal in the DFT code (2 atoms): 8 s on 8 vCPUs (AMD EPYC).", "PBEsol relaxation of a clean slab, 2 runs (64 atoms): 17 to 185 s each on 16 vCPUs (AMD EPYC).", "PBEsol single point of a clean slab, with the search for lower states, in the DFT code (64 atoms): 169 s on 16 vCPUs (AMD EPYC).", "PBEsol states of a free atom in the DFT code (1 atoms): 10 s on 8 vCPUs (AMD EPYC).", "PBEsol points that settle a minimum, and its search for lower states, in the DFT code, 2 runs (65 atoms): 487 to 507 s each on 16 vCPUs (Intel Xeon).", "PBEsol points that settle a saddle, and its search for lower states, in the DFT code, 2 runs (65 atoms): 276 to 4,577 s each on 16 vCPUs (AMD EPYC, Intel Xeon).", "PBEsol single points that steer the search in the DFT code, 3 runs (65 atoms): 129 to 218 s each on 16 vCPUs (AMD EPYC, AMD EPYC 9755, Intel Xeon).", "RPBE relaxation of a bulk metal in the DFT code (2 atoms): 8 s on 8 vCPUs (AMD EPYC).", "RPBE relaxation of a clean slab, 2 runs (64 atoms): 18 to 191 s each on 16 vCPUs (AMD EPYC).", "RPBE single point of a clean slab, with the search for lower states, in the DFT code (64 atoms): 178 s on 16 vCPUs (AMD EPYC).", "RPBE states of a free atom in the DFT code (1 atoms): 9 s on 8 vCPUs (AMD EPYC).", "RPBE points that settle a minimum, and its search for lower states, in the DFT code, 6 runs (65 atoms): 329 to 968 s each on 16 vCPUs (AMD EPYC 9755, Intel Xeon, Intel Xeon 6975P-C).", "RPBE points that settle a saddle, and its search for lower states, in the DFT code, 5 runs (65 atoms): 236 to 1,212 s each on 16 vCPUs (AMD EPYC, Intel Xeon).", "RPBE single points that steer the search in the DFT code, 8 runs (65 atoms): 96 to 261 s each on 16 vCPUs (AMD EPYC, Intel Xeon)."]}